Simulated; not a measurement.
{"formula": "Na2Cd(SO4)2·2H2O", "space_group": "P2_1/c", "property": "orbital make-up of the electronic states", "method": {"name": "r²SCAN, with Löwdin's projections of the states", "program": "our DFT code", "known_error": "In our tests on 61 crystals, our DFT code and VASP agreed within 0.05 eV on a centre and 1 point on a share nine times in ten, but another choice of orbitals often changes a share by 10 to 60% of itself, and typically moves a centre by 0.1 eV, or by 0.3 for an early metal's d and 0.7 for a metal's p."}, "notes": ["Our DFT code projects the states on free atoms' orbitals, made orthogonal by Löwdin's method, and our own script averages over energy, so counts and shares are approximate.", "A shell's centre is the mean energy of the middle 80% of its filled states, over all its element's atoms, and its marks are the means around their 10% and 90% points. Its count includes its share of the bonds, so a formally empty shell has one too.", "What a shell has below the lowest energy that is counted, as in the 2s bands of N, O and F, is left out, so its count can be short.", "In our tests against measurement (in arXiv:1505.05245 and arXiv:2007.11150), r²SCAN put the d states of Zn and Cd 1.6 to 3.2 eV too high.", "Energies are from the valence-band top, and states are counted down to −12 eV, or −17 for Cd 4d. A shell may have gaps between its marks, so its centre is a mean and needn't be a level. Weight in a distant band can pull a mark far out, and the centre too.", "The shares of the highest filled and the lowest empty state are means over any states that are degenerate with them. Those within 0.3 eV can differ, since a flatter band nearby can outweigh that state.", "The remaining notes are on the crystal's structure and ground state.", "The gap in r²SCAN is typically 20 to 30% too narrow, by our tests."], "caution": "Some of these results are doubtful; see the notes after them.", "values": {"filled_shells": {"Cd 4d": {"electrons_per_atom": 10.0, "centre_eV": -5.97, "lower_mark_eV": -7.1, "upper_mark_eV": -4.0}, "H 1s": {"electrons_per_atom": 0.4, "centre_eV": -7.18, "lower_mark_eV": -8.5, "upper_mark_eV": -4.4}, "S 3p": {"electrons_per_atom": 1.2, "centre_eV": -5.93, "lower_mark_eV": -7.1, "upper_mark_eV": -3.7}, "O 2p": {"electrons_per_atom": 5.0, "centre_eV": -2.97, "lower_mark_eV": -7.1, "upper_mark_eV": -0.4}}, "shares_within_0.3_eV_of_the_valence_band_top_percent": {"O 2p": 97, "Cd 4d": 2, "the rest": 1}, "shares_within_0.3_eV_of_the_conduction_band_bottom_percent": {"O 2p": 7, "H 1s": 5, "S 3p": 1, "the rest": 88}, "shares_of_the_highest_filled_state_percent": {"O 2p": 96, "Cd 4d": 4, "the rest": 1}, "shares_of_the_lowest_empty_state_percent": {"H 1s": 5, "O 2p": 5, "S 3p": 1, "the rest": 90}}, "structure": {"cell": {"a": 5.863, "b": 12.977, "c": 5.577, "beta": 106.54}, "sites": [["Na", "4e", 0.4155, 0.1163, 0.7312], ["Cd", "2a", 0, 0, 0], ["H", "4e", 0.0951, 0.2118, 0.9887], ["H", "4e", 0.3238, 0.163, 0.1727], ["S", "4e", 0.2392, 0.6178, 0.0826], ["O", "4e", 0.0036, 0.6659, 0.0244], ["O", "4e", 0.1973, 0.1502, 0.0159], ["O", "4e", 0.2477, 0.5408, 0.8855], ["O", "4e", 0.2922, 0.5615, 0.3265], ["O", "4e", 0.4296, 0.6942, 0.0948]], "relaxed_in": "r²SCAN", "starting_structure": "a measured one from the Crystallography Open Database"}, "ground_state": {"method": "r²SCAN", "program": "our DFT code", "energy_above_hull_meV_per_atom": 0, "magnetic_order": "none"}, "notes_on_the_results": {"notes": ["The rest of the states lies in shells that aren't named, such as most elements' outer s, or in no orbital, as between the atoms. At the conduction-band bottom it is so large that the named shells are a poor description. Most metals' empty p shells aren't projected on, so their neighbours' counts and shares take in part of that weight."]}, "run_times": {"this_property": ["Our DFT code, r²SCAN single point with density of states (38 atoms, 75 k-points, 550-point k-mesh for the density of states): 62 s on 16 vCPUs (AMD EPYC)."]}}